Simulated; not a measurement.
{"property": "hyperfine couplings of a paramagnetic defect, as ESR and ENDOR would see them", "host": "α-quartz SiO₂", "formula": "SiO2", "defect": "C on a site of Si next to an interstitial O", "symbol": "C_Si–O_i", "charge": -1, "spin_S": "1/2", "method": "Every coupling is calculated by DFT, and not measured, in the plane-wave PAW program VASP 6.6.1 (a patched build), with the tensors as in Szász, Hornos, Marsman and Gali (Phys. Rev. B 88, 075202). Each is under its method's name: the screened hybrid HSE06; DD-PBE0, an unscreened hybrid with a share of 1/ε∞ = 0.417 of exact exchange (with ε∞ from r²SCAN in our DFT code); the meta-GGA r²SCAN; or the GGA PBEsol. With less exact exchange a trapped carrier tends to spread further. The cell has 144 sites, on r²SCAN's lattice from our DFT code, with the Γ point alone, a cutoff of 400 eV and the PAW files C, O and Si_GW. The starting structure and the spin came from an earlier search over sites, shapes and spins, in r²SCAN and HSE06 in our DFT code. HSE06 relaxed it at that spin, aiming at forces under 0.05 eV/Å. Each method was then made self-consistent at that one structure and spin, from HSE06's orbitals. The contact term includes VASP's perturbative term for the core's polarisation at C and O, which VASP finds with a GGA's potential in every method. It leaves out the frozen core's polarisation at Si. The calculation is scalar-relativistic, with no spin–orbit coupling, and so has no g shift and no orbital term. It has no vibrations either. Nuclear spins, moments and abundances are from EasySpin's table, after Stone (IAEA INDC(NDS)-0658 and 0650).", "lab_check": "For nuclei other than transition-metal guests' own, the method passed its check against 73 measured couplings of 45 centres: HSE06's median error in a coupling's size was 7%, with 65 within 30%. DD-PBE0's was 7%, r²SCAN's 10% and PBEsol's 19%. HSE06's median error in 16 measured quadrupole couplings' sizes was 8%, and 58 of 71 centres had the point group of their source's model. Signs weren't checked, and many of the measured values were read from abstracts or from others' tables. Another 8 measured centres have no finished calculation.", "known_error": "In tests in HSE06 on a few centres, the largest coupling of the atom with the most spin changed by up to 7% in a cell twice as large (5 centres, in SiC, AlN, Si₃N₄ and HfO₂), by up to 3% with a higher cutoff and finer grids (9 centres), and by under 1% when relaxed further (10). In the first two of those tests, weaker couplings changed by up to 11% and 6%. All of those were at the Γ point. For five more centres in smaller cells of InGaZnO₄, In₂O₃ and ZnO, three of them at a mean-value point, the higher cutoff and finer grids changed none by over 4%. In narrower gaps the spin reaches further, and the errors are larger: for Se⁺ in Si, in PBEsol, 512 sites on a mesh changed the nearest Si's coupling by about 20%, and a weaker one by over a factor of two. Each PAW file was tested on a few small radicals or free ions, against all-electron X2C in PySCF in the same functional, with the coupling's operator by our own code. Each isotope below has VASP's error in a for the worst test with s-like spin, and for the worst with pure p or d spin, whose a comes from polarisation alone, where there was such a test. Those errors are percentages of the all-electron HSE06 value, and a positive one lies on the side away from zero. With p or d spin, much of r²SCAN's and PBEsol's difference from HSE06 in a is this error in the core's treatment, so b and the atoms' spins compare the functionals more fairly. The field gradients weren't tested in that way. Quadrupole couplings of B, Zn, Ga, Ge and In may be somewhat off. Searching 61 defects again, with three times the random moves, found a lower state at 7 of their 183 stable charges (4%).", "definitions": "Couplings are for H = S·A·I, with the state's whole spin S, and include the sign of the isotope's magnetic moment. The isotropic part a is the contact term. The axial part b is half of the dipolar principal value of largest size, so an axial tensor has a + 2b along its axis and a − b across it. At g = 2, 28.0 MHz splits a line by 1 mT. Vzz is the electric field gradient's principal value of largest size, and η is |Vxx − Vyy|/|Vzz|. In the methods other than HSE06, b and Vzz are from the principal values whose axes lie nearest to HSE06's. An atom's spin is the net spin, in electrons, of all the space that is nearer to it than to any other atom, so a vacancy's is shared among its neighbours. The parts by angular momentum are those within its PAW sphere, which misses much of a diffuse orbital and can take in some of a neighbour's. Places are in Å from the defect's middle. They and the axes are in the Cartesian frame of the primitive cell below. A small v is a vacancy.", "notes": ["In the search this charge was never the lowest, at any Fermi level in the gap, so it would be seen only out of equilibrium, as after light or irradiation."], "structure_in_HSE06": {"in_words": "One C lies on a 4-fold site of Si, with 4 O at 1.32 to 1.42 Å. One O lies between the sites, with 1 Si at 1.64 Å. Those two atoms are 2.77 Å apart.", "atoms_as_element_x_y_z_spin": ["C -0.76 -0.36 0.93 0.00", "O 1.25 -0.23 -0.98 0.82", "O -0.49 0.58 0.04 0.15", "O -1.64 0.18 1.88 0.01", "O -1.45 -1.46 0.39 0.00", "O 0.37 -0.85 1.64 0.00", "Si 0.86 1.37 -0.94 -0.02"]}, "spin_on_all_atoms_by_element": {"HSE06": {"C": 0.0, "O": 1.02, "Si": -0.02}, "DD-PBE0": {"C": 0.0, "O": 1.02, "Si": -0.02}, "r²SCAN": {"C": 0.0, "O": 1.02, "Si": -0.02}, "PBEsol": {"C": 0.0, "O": 1.01, "Si": -0.01}}, "isotopes": {"¹⁷O": {"I": "5/2", "γ/2π_MHz/T": -5.774, "Q_barn": -0.0256, "natural_abundance_percent": 0.038, "tests_on_radicals": {"with s-like spin": {"all_electron_a_in_HSE06_MHz": -275, "VASP's_error_percent": {"HSE06": 3, "r²SCAN": 15, "PBEsol": 6}}, "with pure p spin": {"all_electron_a_in_HSE06_MHz": -58.8, "VASP's_error_percent": {"HSE06": 5, "r²SCAN": 69, "PBEsol": 19}}, "VASP's_error_in_b_in_HSE06_percent": 2}}, "¹³C": {"I": "1/2", "γ/2π_MHz/T": 10.708, "natural_abundance_percent": 1.07, "tests_on_radicals": {"with s-like spin": {"all_electron_a_in_HSE06_MHz": 288, "VASP's_error_percent": {"HSE06": 1, "r²SCAN": 9, "PBEsol": 5}}, "with pure p spin": {"all_electron_a_in_HSE06_MHz": 83.2, "VASP's_error_percent": {"HSE06": 5, "r²SCAN": 40, "PBEsol": 19}}, "VASP's_error_in_b_in_HSE06_percent": 3}}, "²⁹Si": {"I": "1/2", "γ/2π_MHz/T": -8.465, "natural_abundance_percent": 4.6832, "tests_on_radicals": {"with s-like spin": {"all_electron_a_in_HSE06_MHz": -416, "VASP's_error_percent": {"HSE06": 1, "r²SCAN": -5, "PBEsol": 2}}, "with pure p spin": {"all_electron_a_in_HSE06_MHz": -145, "VASP's_error_percent": {"HSE06": 3, "r²SCAN": -15, "PBEsol": 8}}, "VASP's_error_in_b_in_HSE06_percent": -1}}}, "about_the_shells": "No symmetry was imposed on the runs. The approximate point group has those of the crystal's operations that keep the nearby atoms within 0.07 Å (0.2 Å in a flexible network, if its bonds match), and the main spins and their couplings within 15%, in HSE06 or on a mesh if one was run. Spins and tensors are averaged over it, since the supercell and its k-point often have less symmetry than the defect. Where they split like nuclei by more than that, the group found is too low. A shell is the nuclei of one element that lie about as far from the defect's middle and whose principal values match within about 5% of the largest, by symmetry or by chance. Its values are their mean, and its place, neighbours and axis are those of one of them. Only the defect's own atoms, those with the most spin and the most strongly coupled are given, and none that lies nearly as close to the defect's image in the next cell. The values are for one frozen structure, whose spin can be gathered on fewer atoms than ESR finds. A real centre that hops or tunnels between like distortions shows their average, and one on another of the host's sites may differ.", "approximate_point_group": "C1", "shells": [{"nucleus": "¹⁷O", "count": 1, "role": "the defect's own and the one with the most spin in HSE06", "place_Å": "1.25 -0.23 -0.98", "neighbours": "1 Si at 1.64 Å", "spin_on_each_atom": {"HSE06": 0.823, "DD-PBE0": 0.868, "r²SCAN": 0.791, "PBEsol": 0.725}, "spin_in_its_sphere_in_HSE06": {"s": 0.011, "p": 0.679}, "isotropic_a_MHz": {"HSE06": -44.2, "DD-PBE0": -56.9, "r²SCAN": -92.7, "PBEsol": -25.2}, "core's_part_of_a_in_HSE06_MHz": 109, "axial_b_MHz": {"HSE06": -128, "DD-PBE0": -134, "r²SCAN": -125, "PBEsol": -112}, "principal_values_in_HSE06_MHz": [-301, 85.9, 82.7], "axis_of_b_in_HSE06": "0.84 0.10 -0.52", "quadrupole_coupling_eQVzz/h_MHz": {"HSE06": -12.5, "DD-PBE0": -13.3, "r²SCAN": -11.8, "PBEsol": -10.2}, "η_in_HSE06": 0.4}, {"nucleus": "¹⁷O", "count": 1, "role": "the defect's own", "place_Å": "-0.49 0.58 0.04", "from_the_nearest_atom_with_the_most_spin_Å": 2.17, "neighbours": "1 C at 1.32 Å and 1 Si at 1.84 Å", "spin_on_each_atom": {"HSE06": 0.146, "DD-PBE0": 0.117, "r²SCAN": 0.166, "PBEsol": 0.2}, "spin_in_its_sphere_in_HSE06": {"s": 0.005, "p": 0.133}, "isotropic_a_MHz": {"HSE06": -32.7, "DD-PBE0": -38.7, "r²SCAN": -37.8, "PBEsol": -21.8}, "core's_part_of_a_in_HSE06_MHz": 23.1, "axial_b_MHz": {"HSE06": -28.3, "DD-PBE0": -23.4, "r²SCAN": -31.6, "PBEsol": -35.9}, "principal_values_in_HSE06_MHz": [-89.3, -4.59, -4.21], "axis_of_b_in_HSE06": "0.72 -0.49 -0.50", "quadrupole_coupling_eQVzz/h_MHz": {"HSE06": -10.0, "DD-PBE0": -10.5, "r²SCAN": -9.73, "PBEsol": -8.98}, "η_in_HSE06": 0.38}, {"nucleus": "¹³C", "count": 1, "role": "the defect's own", "place_Å": "-0.76 -0.36 0.93", "from_the_nearest_atom_with_the_most_spin_Å": 2.77, "neighbours": "4 O at 1.32 to 1.42 Å", "spin_on_each_atom": {"HSE06": -0.003, "DD-PBE0": -0.003, "r²SCAN": -0.003, "PBEsol": -0.001}, "spin_in_its_sphere_in_HSE06": {"s": -0.001, "p": -0.003}, "isotropic_a_MHz": {"HSE06": -5.43, "DD-PBE0": -5.26, "r²SCAN": -6.57, "PBEsol": -5.53}, "core's_part_of_a_in_HSE06_MHz": 0.57, "axial_b_MHz": {"HSE06": 1.12, "DD-PBE0": 1.03, "r²SCAN": 1.17, "PBEsol": 1.27}, "principal_values_in_HSE06_MHz": [-7.26, -5.85, -3.19], "axis_of_b_in_HSE06": "-0.53 -0.36 0.77"}, {"nucleus": "²⁹Si", "count": 1, "place_Å": "0.86 1.37 -0.94", "from_the_nearest_atom_with_the_most_spin_Å": 1.64, "neighbours": "5 O at 1.64 to 1.84 Å", "spin_on_each_atom": {"HSE06": -0.017, "DD-PBE0": -0.018, "r²SCAN": -0.018, "PBEsol": -0.015}, "spin_in_its_sphere_in_HSE06": {"s": -0.005, "p": -0.011, "d": -0.004}, "isotropic_a_MHz": {"HSE06": 47.2, "DD-PBE0": 50.5, "r²SCAN": 45.8, "PBEsol": 44.1}, "axial_b_MHz": {"HSE06": -1.11, "DD-PBE0": -1.06, "r²SCAN": -0.9, "PBEsol": -0.94}, "principal_values_in_HSE06_MHz": [48.6, 48.0, 45.0], "axis_of_b_in_HSE06": "-0.31 0.94 0.13"}, {"nucleus": "¹⁷O", "count": 1, "place_Å": "2.35 1.70 -1.70", "from_the_nearest_atom_with_the_most_spin_Å": 2.34, "neighbours": "2 Si at 1.58 to 1.71 Å", "spin_on_each_atom": {"HSE06": 0.036, "DD-PBE0": 0.03, "r²SCAN": 0.043, "PBEsol": 0.054}, "spin_in_its_sphere_in_HSE06": {"s": 0.002, "p": 0.032}, "isotropic_a_MHz": {"HSE06": -16.5, "DD-PBE0": -17.9, "r²SCAN": -18.4, "PBEsol": -14.1}, "core's_part_of_a_in_HSE06_MHz": 5.21, "axial_b_MHz": {"HSE06": -7.0, "DD-PBE0": -6.13, "r²SCAN": -8.18, "PBEsol": -9.29}, "principal_values_in_HSE06_MHz": [-30.5, -9.6, -9.4], "axis_of_b_in_HSE06": "0.17 0.98 -0.11", "quadrupole_coupling_eQVzz/h_MHz": {"HSE06": -5.41, "DD-PBE0": -5.55, "r²SCAN": -5.11, "PBEsol": -4.97}, "η_in_HSE06": 0.08}, {"nucleus": "²⁹Si", "count": 1, "place_Å": "3.34 1.97 -2.90", "from_the_nearest_atom_with_the_most_spin_Å": 3.59, "neighbours": "4 O at 1.58 to 1.63 Å", "spin_on_each_atom": {"HSE06": 0.001, "DD-PBE0": 0.001, "r²SCAN": 0.001, "PBEsol": 0.002}, "spin_in_its_sphere_in_HSE06": {"d": 0.001}, "isotropic_a_MHz": {"HSE06": 1.17, "DD-PBE0": 1.21, "r²SCAN": 1.54, "PBEsol": 1.45}, "axial_b_MHz": {"HSE06": 0.31, "DD-PBE0": 0.29, "r²SCAN": 0.34, "PBEsol": 0.39}, "principal_values_in_HSE06_MHz": [1.79, 1.09, 0.63], "axis_of_b_in_HSE06": "0.77 -0.13 0.62"}], "agreement_between_methods": {"about": "Each is against HSE06. The overlap is 1 − Σ|s − s′|/Σ(|s| + |s′|) over all atoms, and is 1 where their spins are the same. The counts and the mean are over the shells above that have a principal value of 5 MHz or more in HSE06, and the mean is of the changes' sizes, in the principal value whose axis lies nearest to that of HSE06's largest.", "DD-PBE0": {"overlap_of_the_atoms'_spins": 0.96, "shells_with_the_same_sign_of_a": "5 of 5", "same_strongest_shell": true, "mean_change_in_the_largest_principal_value_percent": 5}, "r²SCAN": {"overlap_of_the_atoms'_spins": 0.97, "shells_with_the_same_sign_of_a": "5 of 5", "same_strongest_shell": true, "mean_change_in_the_largest_principal_value_percent": 12}, "PBEsol": {"overlap_of_the_atoms'_spins": 0.91, "shells_with_the_same_sign_of_a": "5 of 5", "same_strongest_shell": true, "mean_change_in_the_largest_principal_value_percent": 8}}, "host_crystal": {"space_group": "P3_221", "primitive_cell_Å": ["4.9192 0.0000 0.0000", "-2.4596 4.2602 0.0000", "0.0000 0.0000 5.4160"], "supercell_matrix": [[-2, 1, 0], [-2, -3, 0], [2, 1, 2]], "nearest_image_Å": 13}, "run_times": ["a rough start in PBEsol or PBEsol+U, an HSE06 relaxation, and the couplings in HSE06 and then in the three other methods, in VASP (145 atoms): 5,849 s on 16 vCPUs (AMD EPYC)."]}